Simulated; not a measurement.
{"formula": "Ca3AlP3", "space_group": "P-1", "property": "refractive index and optical absorption", "method": {"name": "r²SCAN+rVV10 by independent particles, moved to HSE06's gap, without excitons, local fields, phonons or spin–orbit coupling", "program": "dft", "known_error": "In our tests on 54 crystals with direct gaps over 1.2 eV, it missed the refractive index measured below the gap by 3% on average, while Abbe numbers were about a quarter too high, and absorption near the edge was often only half the measured."}, "notes": ["The onsets share the error of HSE06's gap. In our tests on 150 semiconductors to which it gave 1 to 4 eV, HSE06 missed the measured gap by 0.3 eV on average, and was up to about 1 eV too narrow in ionic ones.", "Coordinates of k are in the reciprocal axes of the conventional cell.", "The remaining notes are on the crystal's structure and ground state.", "The gap in r²SCAN+rVV10 is typically 20 to 30% too narrow, by our tests."], "caution": "The crystal's structure or ground state is in some doubt; see the notes after the results.", "structure": {"cell": {"a": 7.062, "b": 7.039, "c": 7.772, "alpha": 65.19, "beta": 89.41, "gamma": 85.69}, "sites": [["Ca", "2i", 0.0368, 0.2877, 0.4223], ["Ca", "2i", 0.1479, 0.2402, 0.9883], ["Ca", "2i", 0.4513, 0.7376, 0.726], ["Al", "2i", 0.363, 0.674, 0.3238], ["P", "2i", 0.2366, 0.6013, 0.0775], ["P", "2i", 0.2524, 0.9749, 0.3604], ["P", "2i", 0.2967, 0.3965, 0.6304]], "relaxed_in": "r²SCAN+rVV10", "starting_structure": "a calculated one from the Open Quantum Materials Database"}, "values": {"refractive_index_at_long_wavelengths": 2.66, "electronic_permittivity": 7.05, "refractive_index_at_589_nm": 2.99, "refractive_index_at_589_nm_by_polarisation": {"at 39° from a": 2.88, "at 44° from c": 3.01, "at 13° from b": 3.08}, "birefringence_at_long_wavelengths": 0.104, "birefringence_at_589_nm": 0.207, "abbe_number": null, "onset_of_direct_absorption_at_1_per_μm_eV": 2.56, "onset_above_band_gap_eV": 0.21, "onset_of_direct_absorption_at_10_per_μm_eV": 2.89, "direct_absorption_at_589_nm_per_μm": 0, "efficiency_of_an_ideal_solar_cell_0.5_μm_thick_by_direct_absorption_percent": 10.1}, "ground_state": {"method": "r²SCAN+rVV10", "program": "dft", "energy_above_hull_meV_per_atom": 108, "magnetic_order": "none"}, "notes_on_the_results": {"notes": ["Every transition is moved up by 0.45 eV, which makes the least direct gap 2.55 eV, as in HSE06. The band gap in HSE06 is 2.35 eV, and without phonons nothing is absorbed between the two.", "The transition across r²SCAN+rVV10's least direct gap, at the zone-boundary point k = (0, 0.5, 0), is weak: its Kane energy 2|p|²/m is 0.97 eV, as a mean over polarisations. That is summed over the 2 transitions within about 0.03 eV of the lowest. The first transition at that point whose mean Kane energy is 1 eV or more lies 0.51 eV higher.", "Some polarisation reaches 1 per μm at 2.55 eV, and at 2.72 eV all of them do, a spread of 0.17 eV. The first polarisation lies at 19° from b and the last at 41° from a, 84° apart.", "Up to 10 eV, the mean ε₂, smoothed by 0.1 eV, has a peak of 9.8 at 5.3 eV.", "The mean index rises by 0.4611 from 656 to 486 nm, for an Abbe number of 4.3, which doesn't count, since the crystal absorbs at or near those wavelengths.", "Sunlight (AM1.5G) offers 8.2 mA/cm² above the band gap of 2.35 eV, of which a film 500 nm thick on a mirror, with no reflection at its front, absorbs 5.4 by direct transitions. With only the radiative loss of a perfect absorber with that gap, a film's efficiency would be 10.1%.", "The remaining notes are on the crystal's structure and ground state.", "The crystal lies 108 meV per atom above another structure of this formula, one built by analogy with a form of Ca₃InP₃, in space group Pnma."]}, "run_times": {"this_property": ["HSE06 single point with band energies (14 atoms, 36 k-points, bands at 10 k-points): 27 s on 16 vCPUs (Intel Xeon).", "r²SCAN+rVV10 single point with independent-particle optics (14 atoms, 48 k-points, 142 bands, k·p interpolation between the k-points): 53 s on 16 vCPUs (Intel Xeon).", "r²SCAN+rVV10 single point with independent-particle optics (14 atoms, 48 k-points, 1 k-point for the optics, 55 empty bands): 19 s on 16 vCPUs (Intel Xeon).", "Together these used 26 vCPU-minutes."]}}